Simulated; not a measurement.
{"formula": "SnBr4", "space_group": "P2_1/c", "property": "band gap under pressure", "method": {"name": "r²SCAN+rVV10, from cells of slightly less and more volume with the shape and atoms relaxed, at 0 K", "program": "dft", "known_error": "In our tests of r²SCAN on nine mostly stiff crystals without moments, the gap's dE/d ln V was on average 1.0 eV from the measured one and its dE/dP 7 meV per GPa, though a soft crystal's error per GPa can be many times that."}, "notes": ["Its molecules, chains or layers are only weakly bound to one another, so the modulus, and any slope per GPa, is rough.", "The slopes leave out spin–orbit coupling, which can change them.", "The remaining notes are on the crystal's structure and ground state.", "In a crystal of molecules, the gap in r²SCAN+rVV10 was typically 35 to 45% narrower than by G₀W₀ in our tests.", "With spin–orbit coupling a gap in r²SCAN+rVV10 is usually too narrow, so it needn't be nearer the real one than the gap without."], "structure": {"cell": {"a": 10.202, "b": 6.887, "c": 10.314, "beta": 101.89}, "sites": [["Sn", "4e", 0.2528, 0.08, 0.1292], ["Br", "4e", 0.0632, 0.5879, 0.6932], ["Br", "4e", 0.187, 0.0842, 0.5676], ["Br", "4e", 0.3126, 0.5907, 0.4409], ["Br", "4e", 0.4445, 0.0767, 0.3178]], "relaxed_in": "r²SCAN+rVV10", "starting_structure": "a measured one from the Crystallography Open Database"}, "values": {"gap_slope_with_pressure_meV_per_GPa": -202, "gap_slope_with_log_volume_eV": 1.69, "least_direct_gap_slope_with_log_volume_eV": 1.69, "hydrostatic_bulk_modulus_GPa": 8.4}, "ground_state": {"method": "r²SCAN+rVV10", "program": "dft", "energy_above_hull_meV_per_atom": 0, "band_gap_eV": 2.9, "band_gap_with_spin_orbit_eV": 2.76, "magnetic_order": "none"}, "notes_on_the_results": {"notes": ["With 2% less and more volume (steps of 0.02 in ln V), and the shape and atoms relaxed, the pressure changes by +0.18 and −0.15 GPa, which is a bulk modulus of 8.4 GPa. Each 1% of volume changes a by 0.34%, b by 0.32% and c by 0.36%, and the angles too.", "The r²SCAN+rVV10 gap changes by −34 meV when squeezed and by +34 meV when stretched, so dE/d ln V is 1.69 eV and dE/dP is −201.6 meV per GPa.", "The gap stays direct, so the least direct gap has nearly the same slope.", "The remaining notes are on the crystal's structure and ground state.", "Its volume ends 9% smaller than in the measured structure from which it began. The calculation leaves out thermal and zero-point expansion."]}, "run_times": {"this_property": ["r²SCAN+rVV10 relaxation in a fixed cell, 7 runs (20 atoms, 54 k-points): from 16 s (4 steps) to 41 s (5 steps) on 16 vCPUs, summing to 3.1 min.", "r²SCAN+rVV10 single point with band energies, 3 runs (20 atoms, 18 k-points, bands at 26 k-points): 9 to 16 s each on 16 vCPUs, summing to 37 s.", "Together these used 60 vCPU-minutes."]}}